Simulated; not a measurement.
{"formula": "K3AgPu2S6", "space_group": "C2/m", "property": "orbital make-up of the electronic states", "method": {"name": "r²SCAN+rVV10, with Löwdin's projections of the states", "program": "our DFT code", "known_error": "In our tests on 61 crystals, our DFT code and VASP agreed within 0.05 eV on a centre and 1 point on a share nine times in ten, but another choice of orbitals often changes a share by 10 to 60% of itself, and typically moves a centre by 0.1 eV, or by 0.3 for an early metal's d and 0.7 for a metal's p."}, "notes": ["Our DFT code projects the states on free atoms' orbitals, made orthogonal by Löwdin's method, and our own script averages over energy, so counts and shares are approximate.", "A shell's centre is the mean energy of the middle 80% of its filled states, over all its element's atoms, and its marks are the means around their 10% and 90% points. Its count includes its share of the bonds, so a formally empty shell has one too.", "Energies are from the valence-band top, and states are counted down to −12 eV, or −17 for K 3p, Pu 6d and S 3p. A shell may have gaps between its marks, so its centre is a mean and needn't be a level. Weight in a distant band can pull a mark far out, and the centre too.", "In reality the 5f states of Pu are much changed by spin–orbit coupling and by correlation, which are left out, so their figures are only a rough guide.", "The shares of the highest filled and the lowest empty state are means over any states that are degenerate with them. Those within 0.3 eV can differ, since a flatter band nearby can outweigh that state.", "The rest of the states lies in shells that aren't named, such as most elements' outer s, or in no orbital, as between the atoms. Most metals' empty p shells aren't projected on, so their neighbours' counts and shares take in part of that weight.", "The d shell of Pu is wide enough to take in part of the neighbours' states, so its weight in the filled states can be too high.", "The remaining notes are on the crystal's structure and ground state.", "A partly filled 5f shell has several states in r²SCAN, and a calculation can end in one that is up to 0.1 eV per atom above the lowest, with another gap and another ranking of the magnetic orders.", "r²SCAN puts the filled 5f levels of plutonium too high and the empty ones too low, so the real gap may be much wider than r²SCAN's.", "r²SCAN+rVV10 can choose the wrong magnetic order, or give one to a crystal that really has none."], "caution": "The crystal's structure or ground state is in some doubt; see the notes after the results.", "values": {"filled_shells": {"K 3p": {"electrons_per_atom": 6.0, "centre_eV": -13.38, "lower_mark_eV": -13.6, "upper_mark_eV": -13.0}, "Ag 4d": {"electrons_per_atom": 9.9, "centre_eV": -2.78, "lower_mark_eV": -3.5, "upper_mark_eV": -1.1}, "Pu 6d": {"electrons_per_atom": 2.4, "centre_eV": null, "lower_mark_eV": null, "upper_mark_eV": -1.7}, "Pu 5f": {"electrons_per_atom": 5.0, "centre_eV": -1.43, "lower_mark_eV": -2.4, "upper_mark_eV": -0.5}, "S 3p": {"electrons_per_atom": 4.7, "centre_eV": -2.13, "lower_mark_eV": -3.4, "upper_mark_eV": -0.7}}, "shares_within_0.3_eV_of_the_valence_band_top_percent": {"S 3p": 52, "Pu 5f": 30, "Ag 4d": 13, "Pu 6d": 2, "the rest": 3}, "shares_within_0.3_eV_of_the_conduction_band_bottom_percent": {"Pu 5f": 84, "S 3p": 10, "Pu 6d": 2, "Ag 4d": 1, "the rest": 2}, "shares_of_the_highest_filled_state_percent": {"S 3p": 62, "Pu 5f": 19, "Ag 4d": 15, "Pu 6d": 1, "the rest": 2}, "shares_of_the_lowest_empty_state_percent": {"Pu 5f": 97, "S 3p": 2, "the rest": 1}, "other_spins_edge_below_the_valence_band_top_eV": 0.33, "other_spins_edge_above_the_conduction_band_bottom_eV": 1.31, "top_and_bottom_have_opposite_spins": false}, "structure": {"cell": {"a": 7.006, "b": 11.98, "c": 7.57, "beta": 107.16}, "sites": [["K", "2a", 0, 0, 0], ["K", "4g", 0, 0.3432, 0], ["Ag", "2d", 0, 0.5, 0.5], ["Pu", "4h", 0, 0.1677, 0.5], ["S", "4i", 0.2188, 0, 0.7004], ["S", "8j", 0.2461, 0.3237, 0.707]], "relaxed_in": "r²SCAN+rVV10", "starting_structure": "a calculated one from the Alexandria database"}, "ground_state": {"method": "r²SCAN+rVV10", "program": "our DFT code", "energy_above_hull_meV_per_atom": 32, "magnetic_order": "ferromagnetic", "kind_of_order_is_decided_in_this_method": false}, "notes_on_the_results": {"notes": ["Part of Pu 6d lies far down, among the s bands, which pull its lower mark down to −11.9 eV, and can pull its centre too, which comes out at −4.57 eV, so neither is given as a value.", "The highest energy at which K 3p holds most of the states is −13.21 eV, and the next band begins 0.60 eV above that.", "The remaining notes are on the crystal's structure and ground state.", "The ground state's moments on plutonium are the spins alone, without the orbital moments that spin–orbit coupling brings. The real moments on plutonium, and their order, may be quite different, or they may vanish.", "The magnetic order is undecided, since the lowest states are too close to rank with confidence."]}, "run_times": {"this_property": ["Our DFT code, r²SCAN+rVV10 single point with density of states (12 atoms, 100 k-points, 800-point k-mesh for the density of states, spin-polarised): 4.7 min on 16 vCPUs (Intel Xeon)."]}}